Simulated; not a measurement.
{"title": "Diffusion of W through RhAl, by Rh vacancies", "series": ["Guests in RhAl, on the Rh site", "W in intermetallic compounds, on a host atom's site"], "method": "Plane-wave PAW DFT in our DFT code, in a neutral periodic cell of the ideal crystal, of fixed size, at 0 K, with no zero-point energy or spin–orbit coupling. The learned potential PET-OMat-S 1.0 proposed starting structures, and gives none of the values. r²SCAN relaxed them with quicker settings: a 2×2×2 k-mesh, a smearing of 0.2 eV, coarser grids, larger cores for a host's late metals, and plane waves that fade out around 390 eV. r²SCAN's energies are single points at those structures, on a 8×8×8 mesh (interpolated from a coarser one) with that cutoff at 450 eV and a search for lower electronic and magnetic states, and are extrapolated from a smearing of 0.1 eV to none. PBEsol, RPBE and optB86b-vdW gave single points on the coarse mesh, with spin only where r²SCAN has moments and with those structures stretched to each one's own lattice, and take r²SCAN's correction for the mesh.", "search": "The potential found 7 forms and tried 44 paths between them. r²SCAN then made 7 relaxations, screened the saddles that could matter by single points, and made 3 climbing-image elastic bands, from bent starts. No saddle's vibrations were calculated. The search allows one vacancy, within 5.4 Å of the guest, and at most one host atom on a wrong site, so it leaves out clusters of vacancies. This is diffusion through the perfect lattice, while in a real film grain boundaries are often much faster.", "definitions": "The migration barrier is the highest saddle of the lowest path found on which the guest can travel without end, over the defect's lowest form. The pair has to travel as a whole, so the vacancy must also get round the guest, or leave it and come back. A binding energy is positive where the two attract. The activation energies are the highest saddle over the lone guest on its site, with and without the cost of making the vacancy, and hold at low temperature while few guests are paired. But where a vacancy costs less than the binding energy, most guests on these sites are paired in equilibrium, so the one with equilibrium vacancies counts from the pair, and equals the migration barrier. Clusters aren't allowed for. A guest that prefers another sort of site has to pay that difference too. A removed host atom goes to a reservoir at either of two limits. Each is where the host meets that pure element (face-centred cubic Rh; face-centred cubic Al) or, if that comes first, where the other element's vacancies cost nothing. Each method has its own limits, which are named as in r²SCAN. These are outer bounds, which ignore antisites, the host's other compounds and any that the guest would form. A relaxation volume is by how much the defect would swell a free crystal, and directions are on the conventional cell's three axes.", "known_errors": "Against measurements, the main method's activation energies with equilibrium vacancies, taken at a pure element's chemical potential or midway between the two and not at these records' narrower limits, were 51% off on average (2.25 eV, and at worst 101% too high, for Mo in MoSi₂) for 10 cases in TiC, ZrC, NbC, NiAl, MoSi₂, TiSi₂, CoSi₂ and TiN, and 9 were too high. That misses our mark for the values. The other functionals erred alike. The cell's size and the search's limits explain a part. The rest, which wasn't tested, is probably that real samples are off stoichiometry, and diffuse by clusters of defects or along boundaries. So diffusion in a real film may be many decades faster. The barrier wasn't checked apart from the other terms. In tests, a final mesh 1.6 times as dense moved 9 barriers by 0.01 eV on average (0.4% of their size, and 0.03 eV at most), and 21 vacancies' formation energies by 0.03 eV on average (1.4% of their size, and 0.13 eV at most). Cells of twice the size moved 14 barriers by 0.09 eV on average (3.0% of their size, and 0.39 eV at most), and 12 vacancies' formation energies by 0.07 eV on average (2.3% of their size, and 0.29 eV at most). VASP in our DFT code's place moved 7 barriers by 0.01 eV on average (0.3% of their size, and 0.02 eV at most), and 4 vacancies' formation energies by 0.01 eV on average (0.3% of their size, and 0.02 eV at most). The search can miss a lower path or form. Of 53 routes that a test searched again, twice as hard and with other potentials, 4 ended with a saddle or a resting form over 0.1 eV lower, and 2 with one that much higher, by up to 23% of the barrier. Binding energies are less sure in proportion. The denser mesh moved 7 of them by 0.03 eV on average (9% of their size, and 0.06 eV at most), and the larger cells moved 10 by 0.04 eV (10%, and 0.14 eV at most).", "host": {"name": "RhAl", "structure": "CsCl type", "space_group": "Pm-3m (221)", "r²SCAN lattice constants, Å": [2.979, 2.979, 2.979], "r²SCAN bulk modulus, GPa": 213, "supercell": "108 sites, at least 12.64 Å from their images", "formation energy, eV per atom": {"r²SCAN": -1.16, "PBEsol": -1.09, "RPBE": -1.06, "optB86b-vdW": -1.07}, "r²SCAN mean Bader charges, e": {"Rh": -2.15, "Al": 2.15}, "r²SCAN chemical potentials, in eV from the pure elements'": {"Rh-rich (where Al vacancies cost nothing)": {"Rh": -0.2, "Al": -2.13}, "Al-rich (where Rh vacancies cost nothing)": {"Rh": -1.98, "Al": -0.34}}}, "values": {"migration barrier, eV": {"r²SCAN": 3.76, "PBEsol": 3.68, "RPBE": 3.46, "optB86b-vdW": 3.58}, "vacancy's formation energy, eV": {"against pure Rh": {"r²SCAN": 1.98, "PBEsol": 1.94, "RPBE": 1.82, "optB86b-vdW": 1.85}, "Rh-rich (where Al vacancies cost nothing)": {"r²SCAN": 1.78, "PBEsol": 1.94, "RPBE": 1.59, "optB86b-vdW": 1.73}, "Al-rich (where Rh vacancies cost nothing)": {"r²SCAN": 0.0, "PBEsol": 0.0, "RPBE": 0.0, "optB86b-vdW": 0.0}}, "activation energy with equilibrium vacancies, eV": {"Rh-rich (where Al vacancies cost nothing)": {"r²SCAN": 5.57, "PBEsol": 5.64, "RPBE": 5.08, "optB86b-vdW": 5.35}, "Al-rich (where Rh vacancies cost nothing)": {"r²SCAN": 3.79, "PBEsol": 3.71, "RPBE": 3.49, "optB86b-vdW": 3.62}}, "binding energy of the lowest pair, eV": {"r²SCAN": -0.03, "PBEsol": -0.02, "RPBE": -0.03, "optB86b-vdW": -0.03}, "activation energy at a fixed concentration of vacancies, eV": {"r²SCAN": 3.79, "PBEsol": 3.71, "RPBE": 3.49, "optB86b-vdW": 3.62}, "r²SCAN binding energy of a pair 5.16 Å apart, eV": -0.12, "the path's highest hop that moves the guest": {"in which": "the guest moves 3.04 Å", "its top over the lowest pair, eV": {"r²SCAN": 3.76, "PBEsol": 3.68, "RPBE": 3.46, "optB86b-vdW": 3.58}}, "directions": "That barrier is for travel in all three dimensions.", "agreement": "r²SCAN, PBEsol, RPBE and optB86b-vdW put the migration barrier from 3.46 to 3.76 eV, a spread of 8% of r²SCAN's value."}, "rates": {"about": "Each is log₁₀ of a rate in s⁻¹, as ν exp(−E/kT) with that functional's energy. ν is 3.1 THz, the frequency in a sine-shaped well of the limiting hop's r²SCAN height, length and mass. That leaves out the entropy and the number of equivalent hops, which can add two or more decades, and an error of 0.1 eV is 0.75 decades at 400 °C.", "one pair's passages over the highest saddle": {"100 °C": {"r²SCAN": -38.3, "PBEsol": -37.3, "RPBE": -34.3, "optB86b-vdW": -35.9}, "400 °C": {"r²SCAN": -15.7, "PBEsol": -15.1, "RPBE": -13.4, "optB86b-vdW": -14.3}, "800 °C": {"r²SCAN": -5.2, "PBEsol": -4.8, "RPBE": -3.8, "optB86b-vdW": -4.3}}}, "the lowest form, in r²SCAN": {"form": "The guest is on a site of Rh, 0.03 Å from its centre. Empty site: Rh (4.2 Å from the guest).", "guest's nearest atoms' distances, Å": {"Al": [2.58, 2.58, 2.58, 2.58, 2.6, 2.6, 2.6, 2.6], "Rh": [3.01, 3.02, 3.03, 3.03, 3.05, 3.05]}, "guest's Bader charge, e": -2.57, "guest's Bader volume, Å³": 25.4, "guest's moment, μB": 0.0, "relaxation volume, Å³": -0.1, "atoms around the guest (x y z from it, Å)": "Al -1.51 1.50 1.47; Al 1.48 1.50 -1.51; Al -1.51 -1.50 1.47; Al 1.48 -1.50 -1.51; Al 1.53 1.44 1.52; Al 1.53 -1.44 1.52; Al -1.51 1.49 -1.51; Al -1.51 -1.49 -1.51; Rh -0.05 0.00 3.01; Rh 3.02 0.00 -0.05; Rh -0.02 3.03 -0.02; Rh -0.02 -3.03 -0.02; Rh -0.02 0.00 -3.05; Rh -3.05 0.00 -0.03"}, "the highest saddle, in r²SCAN": {"on a hop in which": "the guest moves 3.04 Å", "guest's nearest atoms' distances, Å": {"Al": [2.43, 2.43, 2.43, 2.43]}, "guest's Bader charge, e": -1.38, "guest's Bader volume, Å³": 25.1, "guest's moment, μB": 0.0, "relaxation volume, Å³": 3.7, "atoms around the guest (x y z from it, Å)": "Al 1.72 1.72 0.00; Al -1.72 1.72 0.00; Al 1.72 -1.72 0.00; Al -1.72 -1.72 0.00; Rh 0.00 2.98 -1.45; Rh 0.00 2.98 1.45; Rh -2.98 0.00 1.45; Rh -2.98 0.00 -1.45; Rh 2.98 0.00 -1.45; Rh 2.98 0.00 1.45; Rh 0.00 -2.99 -1.45; Rh 0.00 -2.99 1.45; Al -1.41 1.41 2.87; Al -1.41 1.41 -2.87; Al 1.41 1.41 -2.87; Al 1.41 1.41 2.87; Al -1.41 -1.42 -2.87; Al -1.41 -1.42 2.87; Al 1.41 -1.42 2.87; Al 1.41 -1.42 -2.87"}, "path": {"about": "Energies here are r²SCAN's with the quicker settings, over form A, which is the lowest with the final ones. These hops can be repeated without end, and each round advances the guest by 2.11 Å along [1 0 -1] on average.", "forms": {"A": {"energy, eV": 0.0, "form": "The guest is on a site of Rh, 0.03 Å from its centre. Empty site: Rh (4.2 Å from the guest)."}, "B": {"energy, eV": 0.41, "form": "The guest is on a site of Rh, 0.03 Å from its centre. Empty site: Rh (3.0 Å from the guest)."}}, "hops": [{"from": "A", "to": "B", "in which": "an atom of Rh moves 3.06 Å", "top, eV": 3.45}, {"from": "B", "to": "B", "in which": "the guest moves 3.04 Å", "top, eV": 3.81}, {"from": "B", "to": "A", "in which": "an atom of Rh moves 3.06 Å", "top, eV": 3.45}]}, "run_times": ["r²SCAN relaxation of the perfect supercell, in our DFT code (108 atoms): 87 s on 16 vCPUs (AMD EPYC).", "r²SCAN single points at the full cutoff, on the fine mesh with a search for lower electronic states, and on the coarse mesh, in our DFT code, 6 runs (107 to 108 atoms): 43 to 63 s each on one H100.", "single points in PBEsol, RPBE, optB86b-vdW, in our DFT code, 4 runs (107 to 108 atoms): 11 to 25 s each on one H100.", "relaxations of a reference crystal or molecule in each functional, in our DFT code, 8 runs (1 to 2 atoms): 5 to 16 s each on 8 vCPUs (AMD EPYC).", "a search for forms and paths with the learned potential PET-OMat-S 1.0, which only proposes structures (107 atoms): 427 s on 8 vCPUs (Intel Xeon).", "a stretch of the search for the lowest path, which is many r²SCAN relaxations and elastic bands, in our DFT code (107 atoms): 73 s on one H100.", "a search for single sites' forms with the learned potential PET-OMat-S 1.0, which only proposes structures, 2 runs (107 to 108 atoms): 32 to 233 s each on 4 vCPUs (AMD EPYC, Intel Xeon).", "r²SCAN relaxations of one site, in our DFT code, 2 runs (107 to 108 atoms): 32 to 101 s each on 8 vCPUs (AMD EPYC, AMD EPYC 9755)."]}